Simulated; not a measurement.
{"formula": "C12H15NO5S", "space_group": "P2_1", "property": "orbital make-up of the electronic states", "method": {"name": "r²SCAN+rVV10, with Löwdin's projections of the states", "program": "our DFT code", "known_error": "In our tests on 61 crystals, our DFT code and VASP agreed within 0.05 eV on a centre and 1 point on a share nine times in ten, but another choice of orbitals often changes a share by 10 to 60% of itself, and typically moves a centre by 0.1 eV, or by 0.3 for an early metal's d and 0.7 for a metal's p."}, "notes": ["Our DFT code projects the states on free atoms' orbitals, made orthogonal by Löwdin's method, and our own script averages over energy, so counts and shares are approximate.", "A shell's centre is the mean energy of the middle 80% of its filled states, over all its element's atoms, and its marks are the means around their 10% and 90% points. Its count includes its share of the bonds, so a formally empty shell has one too.", "Energies are from the valence-band top, and states are counted down to −12 eV. A shell may have gaps between its marks, so its centre is a mean and needn't be a level. Weight in a distant band can pull a mark far out, and the centre too.", "The shares of the highest filled and the lowest empty state are means over any states that are degenerate with them. Those within 0.3 eV can differ, since a flatter band nearby can outweigh that state.", "The rest of the states lies in shells that aren't named, such as most elements' outer s, or in no orbital, as between the atoms.", "The remaining notes are on the crystal's structure and ground state.", "In a crystal of molecules, the gap in r²SCAN+rVV10 was typically 35 to 45% narrower than by G₀W₀ in our tests."], "caution": "Some of these results are doubtful; see the notes after them.", "values": {"filled_shells": {"C 2p": {"electrons_per_atom": 2.8, "centre_eV": -4.66, "lower_mark_eV": -8.9, "upper_mark_eV": -1.0}, "H 1s": {"electrons_per_atom": 0.7, "centre_eV": -5.37, "lower_mark_eV": -9.6, "upper_mark_eV": -2.3}, "O 2p": {"electrons_per_atom": 4.6, "centre_eV": -3.8, "lower_mark_eV": -8.1, "upper_mark_eV": -1.3}, "N 2p": {"electrons_per_atom": 3.9, "centre_eV": -5.23, "lower_mark_eV": -10.2, "upper_mark_eV": -0.4}, "S 3p": {"electrons_per_atom": 1.4, "centre_eV": -6.99, "lower_mark_eV": -8.9, "upper_mark_eV": -4.2}}, "shares_within_0.3_eV_of_the_valence_band_top_percent": {"C 2p": 79, "N 2p": 11, "O 2p": 5, "H 1s": 3, "the rest": 1}, "shares_within_0.3_eV_of_the_conduction_band_bottom_percent": {"C 2p": 89, "H 1s": 2, "the rest": 8}, "shares_of_the_highest_filled_state_percent": {"C 2p": 72, "N 2p": 15, "O 2p": 7, "H 1s": 4, "the rest": 1}, "shares_of_the_lowest_empty_state_percent": {"C 2p": 88, "H 1s": 3, "the rest": 9}}, "structure": {"cell": {"a": 8.665, "b": 5.829, "c": 12.442, "beta": 101.76}, "sites": [["C", "2a", 0.055, 0, 0.3795], ["C", "2a", 0.0627, 0.9582, 0.8982], ["C", "2a", 0.0833, 0.6087, 0.8107], ["C", "2a", 0.1007, 0.5585, 0.6932], ["C", "2a", 0.1215, 0.7828, 0.3754], ["C", "2a", 0.1377, 0.163, 0.4508], ["C", "2a", 0.241, 0.6736, 0.8877], ["C", "2a", 0.2665, 0.7296, 0.4417], ["C", "2a", 0.2825, 0.11, 0.5176], ["C", "2a", 0.2911, 0.4963, 0.9759], ["C", "2a", 0.3472, 0.8925, 0.5137], ["C", "2a", 0.3493, 0.873, 0.1791], ["H", "2a", 0.0318, 0.4594, 0.8436], ["H", "2a", 0.0582, 0.6539, 0.3204], ["H", "2a", 0.0862, 0.3313, 0.4554], ["H", "2a", 0.1281, 0.3206, 0.2051], ["H", "2a", 0.1531, 0.7081, 0.6612], ["H", "2a", 0.1827, 0.4144, 0.6966], ["H", "2a", 0.2011, 0.4753, 0.0245], ["H", "2a", 0.2245, 0.849, 0.1441], ["H", "2a", 0.3162, 0.5601, 0.4373], ["H", "2a", 0.3133, 0.3319, 0.9401], ["H", "2a", 0.3439, 0.2371, 0.5741], ["H", "2a", 0.3336, 0.7051, 0.8414], ["H", "2a", 0.3676, 0.919, 0.2657], ["H", "2a", 0.401, 0.9998, 0.1328], ["H", "2a", 0.4583, 0.8489, 0.5674], ["O", "2a", 0.01, 0.1324, 0.9314], ["O", "2a", 0.2124, 0.8884, 0.9377], ["O", "2a", 0.3603, 0.43, 0.2146], ["O", "2a", 0.3891, 0.1364, 0.7815], ["O", "2a", 0.4395, 0.5688, 0.046], ["N", "2a", 0.0095, 0.3127, 0.1804], ["S", "2a", 0.4461, 0.6098, 0.1728]], "relaxed_in": "r²SCAN+rVV10", "starting_structure": "a measured one from the Crystallography Open Database"}, "ground_state": {"method": "r²SCAN+rVV10", "program": "our DFT code", "energy_above_hull_meV_per_atom": 196, "magnetic_order": "none"}, "notes_on_the_results": {"notes": ["What a shell has below the lowest energy that is counted, as in the 2s bands of N, O and F, is left out, so its count can be short. That limit may run through a band here, so the marks and centres of N 2p may depend on it."]}, "run_times": {"this_property": ["Our DFT code, r²SCAN+rVV10 single point with density of states (68 atoms, 45 k-points, 350-point k-mesh for the density of states): 3.3 min on 16 vCPUs (AMD EPYC)."]}}